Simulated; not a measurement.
{"material": "R-3m SrSn₂As₂(0001) on P6/mmm LaZn₅(10-10)", "family": "joints between two conductors", "design": {"substrate": "LaZn5", "film": "SrSn2As2", "fit": 1}, "method": "One abrupt interface between two stoichiometric slabs in vacuum, at 0 K, with the film strained to the substrate. Indices are on the axes of each space group's standard setting. Each crystal was relaxed beforehand in r²SCAN+rVV10 in VASP. The learned potential PET-MAD ranked its faces and endings, and with D3 chose the arrangement, and but for magnetic metals and some other magnets set the film's thinning and inner displacements and each slab's far face, which DFT holds as they are. r²SCAN+rVV10 in our DFT code (PAW, 480 eV, dipole correction) relaxed up to 6 Å on each side of the interface, and the same atoms of each slab alone, for up to three pairs of endings. The values are those of the pair with the highest work of separation less the cost of its two cuts, which is the potential's less what the bare slabs gain in DFT.", "check_against_measurements": {"summary": "The works were compared with published values for 30 pairs. The 6 pairs of solid elements, whose values rest on estimated surface energies, were 0.27 J/m² off (root mean square), but the 24 of a metal on a carbide, nitride or boride, mostly measured as liquid drops and then raised by 28% (the median by which the solid metals' calculated surface energies exceed their liquids' measured surface tensions), were 1.3 J/m² too high on average, and their differences hardly beat predicting none (1.15 against 1.26 J/m²). The work functions of 41 faces, nearly all of elements, were 0.31 eV off, and 0.11 eV too low on average. Works between other compounds, and the distance, are unchecked. About a fifth of the library was added after this comparison: most of its magnets, ordered alloys and semimetals, every crystal of over 24 atoms, and those with Pr, Nd or a noble gas.", "properties": {"work of separation": {"bar": "missed, with an error in a change of 1.18 J/m², against a bar of 0.45 and 1.44 for predicting no change", "least_change_taken_as_resolved": "1.45 J/m²"}, "contact potential": {"bar": "missed, with an error in a change of 0.41 eV, against a bar of 0.30 and 0.82 for predicting no change", "least_change_taken_as_resolved": "0.45 eV"}}}, "warnings": ["Nothing tests how far the two crystals would react in time, or whether this interface could be grown. Other faces, endings or oxygen contents can give very different values."], "caution": "Some of these results are doubtful; see the notes after them.", "substrate": {"formula": "LaZn5", "space_group": "P6/mmm", "lattice_lengths_A": [5.41, 5.41, 4.183], "face": "(10-10)", "cells_in_the_ending": 1, "outer_planes_before_relaxing": "LaZn, Zn at 1.6 Å, Zn₂ at 2.3 Å", "on_the_relaxed_bare_face": "each element's outermost atom lies at a depth of 0.0 Å for Zn and 0.0 Å for La", "bare_work_function_eV": 3.13}, "film": {"formula": "SrSn2As2", "space_group": "R-3m", "lattice_lengths_A": [4.23, 4.23, 26.685], "face": "(0001)", "cells_in_the_ending": 1, "outer_planes_before_relaxing": "Sn, As at 1.4 Å", "on_the_relaxed_bare_face": "each element's outermost atom lies at a depth of 0.0 Å for Sn, 1.4 Å for As and 3.4 Å for Sr", "note": "The lattice lengths are the unstrained crystal's, and the bare levels the strained film's.", "bare_work_function_eV": 3.68}, "fit": "6 cells of SrSn₂As₂(0001) on 4 of LaZn₅(10-10), with [1-210] along [0001], in 90.5 Å² and 132 atoms; the film is strained by −1.1% and −1.5% in the plane and +1.7% along its normal", "values": {"work_of_separation_J_per_m2": 1.01, "shortest_distance_across_A": 2.7, "contact_potential_eV": 0.55}, "standard_errors": {"contact_potential_eV": 0.22}, "definitions": {"work_of_separation_J_per_m2": "The energy to part the interface into two relaxed slabs, with the film still strained.", "shortest_distance_across_A": "The shortest distance between an atom of the substrate and one of the film.", "contact_potential_eV": "The film's work function less the substrate's, on the bare faces that join.", "standard_errors": "Rough allowances for tied endings, a field in a slab, charge in r²SCAN's bands or a semimetal's gap on the k-mesh. They aren't statistical, and leave out the method's own error."}, "search": ["the learned potential PET-MAD, with D3's dispersion, relaxed 30 placings of 3 pairs of endings, and has a work of separation of 1.34 J/m² for this one", "LaZn₅ ends, before relaxing and in one cell of its face, in LaZn, Zn at 1.6 Å, Zn₂ at 2.3 Å", "SrSn₂As₂ ends, before relaxing and in one cell of its face, in Sn, As at 1.4 Å"], "other_endings": ["in the same DFT with LaZn₅ ending in Zn, LaZn at 1.6 Å, which ranks 0.05 J/m² behind: contact potential −0.39 eV and work of separation 1.10 J/m², with a bare work function of 4.06 eV for LaZn₅ and Sn–Zn nearest across (its joined cell's furthest atom, of Sn, moved 1.82 Å; less sure, for a rearranged joined cell)", "in the same DFT with LaZn₅ ending in Zn, Zn₂ at 0.8 Å, Zn at 1.6 Å, which ranks 0.09 J/m² behind: contact potential −0.52 eV and work of separation 0.86 J/m², with a bare work function of 4.20 eV for LaZn₅ and Sn–Zn nearest across (its joined cell's furthest atom, of Sn, moved 0.94 Å)"], "bonding": "shortest distance across 2.70 Å (Sn–Zn, the film's atom first); contacts within 1.17 times their covalent radii and 0.7 Å of both atoms' shortest: Sn–Zn 6.6 per nm² at 2.70–2.87 Å, Sn–La 6.6 per nm² at 3.17–3.31 Å, As–La 4.4 per nm² at 3.27–3.80 Å", "structure": {"cell_A": [[4.183, 0.0, 0.0], [0.0, 21.639, 0.0], [0.0, 0.0, 44.8]], "symbols": "Zn Zn Zn Zn La Zn Zn Zn Zn Zn La Zn Zn Zn Zn Zn La Zn Zn Zn Zn Zn La Zn Zn Zn Zn Zn La Zn Zn Zn Zn Zn La Zn Zn Zn Zn Zn La Zn Zn Zn Zn Zn La Zn Zn Zn Zn Zn La Zn Zn Zn Zn Zn La Zn Zn Zn Zn Zn La Zn Zn Zn Zn Zn La Zn Sn As Sr As Sn Sn As Sr As Sn Sn As Sr As Sn Sn As Sr As Sn Sn As Sr As Sn Sn As Sr As Sn Sn As Sr As Sn Sn As Sr As Sn Sn As Sr As Sn Sn As Sr As Sn Sn As Sr As Sn Sn As Sr As Sn", "substrate_atoms": 72, "positions_from_the_learned_potential_A": [[4.17, 21.63, 7.26], [2.08, 1.28, 8.03], [2.09, 4.12, 8.03], [4.18, 2.7, 8.36], [0.0, 5.41, 10.24], [2.09, 2.7, 10.21], [4.18, 2.7, 11.78], [2.09, 4.06, 12.52], [2.09, 1.35, 12.52], [0.0, 5.41, 13.3], [0.01, 2.71, 14.83], [2.12, 5.42, 14.85], [4.14, 21.64, 16.38], [2.08, 1.36, 17.12], [2.15, 4.1, 17.14], [0.05, 2.77, 17.88], [4.03, 0.15, 19.53], [2.13, 2.72, 19.31], [4.17, 5.4, 7.26], [2.08, 6.69, 8.03], [2.09, 9.53, 8.03], [4.18, 8.11, 8.36], [0.0, 10.82, 10.24], [2.09, 8.11, 10.21], [4.18, 8.11, 11.78], [2.09, 9.47, 12.52], [2.09, 6.76, 12.52], [0.0, 10.82, 13.3], [0.04, 8.11, 14.84], [2.11, 10.8, 14.83], [0.07, 5.41, 16.43], [2.19, 6.75, 17.19], [2.19, 9.49, 17.22], [0.16, 8.13, 17.91], [0.23, 5.32, 19.67], [2.35, 7.97, 19.45], [4.17, 10.81, 7.26], [2.08, 12.1, 8.03], [2.09, 14.94, 8.03], [4.18, 13.52, 8.36], [0.0, 16.23, 10.24], [2.09, 13.52, 10.21], [4.18, 13.52, 11.78], [2.09, 14.88, 12.52], [2.09, 12.17, 12.52], [0.0, 16.23, 13.3], [4.18, 13.54, 14.82], [2.06, 16.24, 14.85], [0.04, 10.82, 16.37], [2.1, 12.18, 17.11], [2.02, 14.92, 17.15], [4.14, 13.58, 17.87], [0.16, 10.95, 19.51], [2.06, 13.52, 19.31], [4.17, 16.22, 7.26], [2.08, 17.51, 8.03], [2.09, 20.35, 8.03], [4.18, 18.93, 8.36], [0.0, 21.64, 10.24], [2.09, 18.93, 10.21], [4.18, 18.93, 11.78], [2.09, 20.29, 12.52], [2.09, 17.58, 12.52], [0.0, 21.64, 13.3], [4.15, 18.93, 14.84], [2.07, 21.62, 14.84], [4.11, 16.23, 16.43], [1.99, 17.58, 17.18], [1.99, 20.32, 17.23], [4.03, 18.97, 17.92], [3.95, 16.13, 19.66], [1.84, 18.77, 19.46], [3.12, 3.6, 37.54], [3.12, 6.01, 36.13], [1.03, 4.81, 34.18], [3.12, 3.6, 32.18], [1.02, 2.4, 30.79], [1.03, 4.81, 28.5], [3.12, 3.61, 27.13], [3.05, 5.96, 25.12], [0.72, 4.82, 22.82], [2.76, 3.35, 21.86], [1.03, 21.63, 37.54], [1.03, 2.4, 36.13], [3.12, 1.2, 34.18], [1.03, 21.64, 32.18], [3.12, 20.43, 30.79], [3.12, 1.2, 28.5], [1.03, 0.0, 27.13], [1.14, 2.42, 25.08], [3.53, 1.12, 23.04], [1.86, 21.11, 21.85], [3.12, 18.03, 37.54], [3.12, 20.43, 36.13], [1.03, 19.23, 34.18], [3.12, 18.03, 32.18], [1.02, 16.83, 30.79], [1.03, 19.23, 28.5], [3.12, 18.04, 27.13], [3.15, 20.48, 25.24], [1.12, 19.22, 23.46], [3.84, 18.83, 21.29], [1.03, 14.42, 37.54], [1.03, 16.83, 36.13], [3.12, 15.63, 34.18], [1.03, 14.42, 32.18], [3.12, 13.22, 30.79], [3.12, 15.63, 28.5], [1.03, 14.43, 27.13], [1.09, 16.78, 25.12], [3.42, 15.65, 22.83], [1.39, 14.19, 21.86], [3.12, 10.81, 37.54], [3.12, 13.22, 36.13], [1.03, 12.02, 34.18], [3.12, 10.82, 32.18], [1.02, 9.61, 30.79], [1.03, 12.02, 28.5], [3.12, 10.82, 27.13], [3.01, 13.24, 25.1], [0.66, 11.96, 23.07], [2.35, 10.35, 21.87], [1.03, 7.21, 37.54], [1.03, 9.62, 36.13], [3.12, 8.41, 34.18], [1.03, 7.21, 32.18], [3.12, 6.01, 30.79], [3.12, 8.41, 28.5], [1.03, 7.22, 27.13], [0.99, 9.65, 25.23], [3.02, 8.38, 23.44], [0.37, 8.03, 21.3]], "relaxed_positions_A": [[4.17, 21.63, 7.26], [2.08, 1.28, 8.03], [2.09, 4.12, 8.03], [4.18, 2.7, 8.36], [0.0, 5.41, 10.24], [2.09, 2.7, 10.21], [4.18, 2.7, 11.78], [2.09, 4.06, 12.52], [2.09, 1.35, 12.52], [0.0, 5.41, 13.3], [0.0, 2.71, 14.83], [2.12, 5.43, 14.88], [4.14, 21.65, 16.42], [2.08, 1.37, 17.16], [2.14, 4.14, 17.22], [0.03, 2.81, 17.89], [4.04, 0.2, 19.57], [2.12, 2.73, 19.36], [4.17, 5.4, 7.26], [2.08, 6.69, 8.03], [2.09, 9.53, 8.03], [4.18, 8.11, 8.36], [0.0, 10.82, 10.24], [2.09, 8.11, 10.21], [4.18, 8.11, 11.78], [2.09, 9.47, 12.52], [2.09, 6.76, 12.52], [0.0, 10.82, 13.3], [0.0, 8.12, 14.86], [2.11, 10.82, 14.86], [0.06, 5.41, 16.46], [2.18, 6.76, 17.23], [2.18, 9.53, 17.29], [0.17, 8.16, 17.96], [0.2, 5.32, 19.74], [2.36, 8.03, 19.47], [4.17, 10.81, 7.26], [2.08, 12.1, 8.03], [2.09, 14.94, 8.03], [4.18, 13.52, 8.36], [0.0, 16.23, 10.24], [2.09, 13.52, 10.21], [4.18, 13.52, 11.78], [2.09, 14.88, 12.52], [2.09, 12.17, 12.52], [0.0, 16.23, 13.3], [4.18, 13.53, 14.83], [2.07, 16.25, 14.88], [0.04, 10.83, 16.41], [2.1, 12.19, 17.16], [2.04, 14.96, 17.22], [4.15, 13.62, 17.89], [0.14, 11.01, 19.57], [2.06, 13.54, 19.36], [4.17, 16.22, 7.26], [2.08, 17.51, 8.03], [2.09, 20.35, 8.03], [4.18, 18.93, 8.36], [0.0, 21.64, 10.24], [2.09, 18.93, 10.21], [4.18, 18.93, 11.78], [2.09, 20.29, 12.52], [2.09, 17.58, 12.52], [0.0, 21.64, 13.3], [4.18, 18.94, 14.86], [2.07, 21.64, 14.86], [4.12, 16.23, 16.46], [2.0, 17.58, 17.23], [2.0, 20.36, 17.29], [4.01, 18.99, 17.96], [3.98, 16.13, 19.72], [1.82, 18.84, 19.48], [3.13, 3.51, 37.62], [3.13, 5.92, 36.22], [1.04, 4.72, 34.26], [3.13, 3.52, 32.26], [1.03, 2.32, 30.88], [1.03, 4.72, 28.59], [3.13, 3.53, 27.21], [3.02, 5.88, 25.18], [0.7, 4.74, 22.92], [2.73, 3.29, 21.93], [1.04, 21.55, 37.62], [1.04, 2.32, 36.22], [3.13, 1.11, 34.26], [1.03, 21.55, 32.26], [3.12, 20.35, 30.88], [3.13, 1.11, 28.59], [1.03, -0.08, 27.21], [1.14, 2.34, 25.17], [3.45, 1.1, 23.19], [1.85, 21.09, 21.93], [3.13, 17.94, 37.62], [3.13, 20.35, 36.22], [1.04, 19.15, 34.26], [3.13, 17.94, 32.26], [1.03, 16.74, 30.88], [1.03, 19.15, 28.59], [3.13, 17.95, 27.21], [3.15, 20.38, 25.28], [1.13, 19.11, 23.49], [3.81, 18.87, 21.3], [1.04, 14.33, 37.62], [1.04, 16.74, 36.22], [3.13, 15.54, 34.26], [1.03, 14.34, 32.26], [3.12, 13.14, 30.88], [3.13, 15.54, 28.59], [1.03, 14.35, 27.21], [1.15, 16.7, 25.17], [3.47, 15.56, 22.91], [1.43, 14.11, 21.93], [3.13, 10.73, 37.62], [3.13, 13.14, 36.22], [1.04, 11.93, 34.26], [3.13, 10.73, 32.26], [1.03, 9.53, 30.88], [1.03, 11.93, 28.59], [3.13, 10.74, 27.21], [3.02, 13.16, 25.17], [0.72, 11.93, 23.2], [2.34, 10.29, 21.93], [1.04, 7.12, 37.62], [1.04, 9.53, 36.22], [3.13, 8.33, 34.26], [1.03, 7.12, 32.26], [3.12, 5.92, 30.88], [3.13, 8.33, 28.59], [1.03, 7.13, 27.21], [1.0, 9.56, 25.27], [3.03, 8.28, 23.48], [0.38, 8.06, 21.32]], "largest_force_eV_per_A": 0.022}, "notes_on_the_results": {"warnings": ["SrSn₂As₂ has few states at its Fermi level, which its faces, strain or doping can therefore move, and it's calculated without spin–orbit coupling. On this k-mesh its slab shows a gap of 0.43 eV, within which that level is unsure, and the standard errors allow half of it.", "The joined cell has rearranged, moving an atom of Sn in SrSn₂As₂ by 1.3 Å, and another search could end elsewhere."]}, "run_times": ["structure search with the learned potential PET-MAD and D3 (132 atoms): 221 s on 16 vCPUs (AMD EPYC).", "r²SCAN+rVV10 relaxation of a slab in our DFT code, 7 runs (60 to 132 atoms): 108 to 584 s each on 16 vCPUs (Intel Xeon).", "r²SCAN+rVV10 single point of a slab in our DFT code, 3 runs (132 atoms): 254 to 342 s each on 60 vCPUs (AMD EPYC, Intel Xeon).", "r²SCAN+rVV10 single point of a slab in our DFT code, 4 runs (60 to 72 atoms): 134 to 226 s each on 16 vCPUs (Intel Xeon)."]}